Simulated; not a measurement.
{"step": "WOCl2* → WOCl* + Cl*", "face": "W(110)", "about": "Part of a network of reactions for the thermal atomic layer deposition of W on itself. The slab was cut from the crystal at rev-vdW-DF2's lattice (a = 3.172 Å), and is 6.7 Å thick, with its lowest 50% of atoms held. In rev-vdW-DF2's tests of this slab with Cl, CO and an adatom, a finer k-mesh than the energies' moved an energy of adsorption by up to 0.04 eV (2.1%), a wider cell (where the site was the same) by 0.010 eV (0.5%), and more held layers by 0.02 eV (0.8%), where the percentages are of those energies' mean size.", "method": "Plane-wave PAW DFT in our DFT code. rev-vdW-DF2 made the structures and vibrations, from starts that learned potentials proposed, and r²SCAN+rVV10, optB88-vdW and RPBE are single points on those structures. optB88-vdW is close kin to rev-vdW-DF2, so their agreement shows little, and RPBE has no dispersion, so it binds large fragments too weakly. A star marks what is adsorbed. Each fragment is alone in its cell on a clean face, where a film that grows is crowded and rough. Energies are electronic, with no zero-point energy unless they say so. The slab is W64, with its lowest 32 atoms held, in a cell of 1.14 nm² by 25 Å, with a dipole correction. Its k-mesh is 3×3 for structures and 3×3 for energies, which are extrapolated from a Gaussian smearing of 0.2 eV. Each energy had a search for lower electronic states. rev-vdW-DF2's also tested for a magnet, and the other methods have spin only where it found one. Wavenumbers are with the slab held still, so by the reduced mass the stretch of a bond to one of its atoms is too low, by up to about half where that atom is much the lighter. Reactants and products are each at their lowest found, and apart, from runs that aren't among those timed here. Atoms count as bonded within 1.22 times the sum of their covalent radii plus 0.1 Å, and hollows of different stacking aren't told apart.", "search": "The learned potential PET-MAD began 18 scans and 40 guesses with the bonds half made, and refined the lowest, which it also tried at 24 other places. Another learned potential climbed from 32 copies of the lowest tops. DFT tried 3 of the lowest paths, and a lower one may exist. Moves between sites and conformers are taken to be faster than the step. One calculator jumped between all these structures, which is the likely cause of any warning on its trajectory's energy.", "known_errors": ["Against 15 barriers of small molecules on Ru, Rh, Ir and NiAl, derived from measurements (three are those of functionals that match molecular beams, one of them RPBE), the mean absolute error was 0.41 eV (46% of the mean size) in rev-vdW-DF2, 0.50 (55%) in r²SCAN+rVV10, 0.35 (39%) in optB88-vdW and 0.16 (18%) in RPBE. On average rev-vdW-DF2 put the 7 from the gas 0.56 eV (77%) too low, the 5 splittings on the surface 0.29 eV (31%) too low and the 3 recombinations 0.28 eV (22%) too high. In rev-vdW-DF2, 29 differences between them of over 0.2 eV (0.87 on average) were 58% off, and 86% had the right sign. So rev-vdW-DF2 missed our pass mark (0.2 eV and 25%, with differences under 50% off and 85% right in sign). RPBE met it. Trends between faces are barely tested. No measured case had a halogen, a precursor or a large ligand, or was on Mo or a silicide.", "In all 26 whole reactions that were checked against tabulated enthalpies (of metal halides, carbonyls and RuO₄), all four methods put the way from the gaseous precursor to the film too far uphill, by a mean 1.6 to 1.9 eV a molecule (47% to 57% of the mean size). Their spread doesn't show this error, and how it's shared among the steps is unknown.", "A random 162 steps were searched again on PET-MAD alone, about three times as hard and from another seed. In rev-vdW-DF2 its top was over 0.1 eV lower (about 14% of a typical barrier) in 24, and that much higher in 11. Only 10 of the lower ones were converged saddles that lead to the products, and those were at most 0.5 eV lower.", "As a test of the program alone, VASP made r²SCAN+rVV10 single points on the same structures for 1099 steps of smaller fragments without spin. Its barriers differed from our DFT code's by a mean 0.004 eV (0.6% of their mean size), and by at most 0.03."], "outcome": "The top is a saddle that was converged on DFT's forces, with a negative curvature along its mode. DFT relaxations from its two sides gave the structures before and after it. Those could stop at 0.05 eV/Å, so either may be a shelf and no true minimum.", "top_above_the_reactants_eV": {"rev-vdW-DF2": 0.23, "r²SCAN+rVV10": 0.25, "optB88-vdW": 0.23, "RPBE": 0.24, "range": "0.02 eV, 8% of their mean size (0.02 eV without RPBE)"}, "reaction_energy_eV": {"rev-vdW-DF2": -0.9, "r²SCAN+rVV10": -0.91, "optB88-vdW": -0.86, "RPBE": -0.73, "range": "0.18 eV, 21% of their mean size (0.05 eV without RPBE)", "signs": "agree"}, "rates": {"about": "By transition-state theory, at kT/h over the highest in free energy of the top and the two sides, with no tunnelling, diffusion or count of equivalent paths. Where two fragments meet, a constant is per site, and is to be multiplied by both coverages. The adsorbate's atoms vibrate harmonically on a rigid slab, with imaginary modes and those under 50 cm⁻¹ raised to that, which understates the entropy of what is loosely bound.", "°C": [200, 300, 400], "forward": {"rev-vdW-DF2_zero_point_change_to_the_top_eV": -0.01, "rev-vdW-DF2_prefactor_over_the_top_at_300_°C_per_s": "3.6e+12", "log10_rate_constant_per_s": {"rev-vdW-DF2": [10.2, 10.6, 10.9], "r²SCAN+rVV10": [9.9, 10.4, 10.7], "optB88-vdW": [10.2, 10.6, 10.9], "RPBE": [10.0, 10.5, 10.8], "range": [0.3, 0.2, 0.2], "range_without_RPBE": [0.3, 0.2, 0.2]}}, "backward": {"rev-vdW-DF2_zero_point_change_to_the_top_eV": -0.01, "rev-vdW-DF2_prefactor_over_the_top_at_300_°C_per_s": "1.2e+13", "log10_rate_constant_per_s": {"rev-vdW-DF2": [1.2, 3.3, 4.8], "r²SCAN+rVV10": [0.7, 2.9, 4.5], "optB88-vdW": [1.6, 3.6, 5.0], "RPBE": [2.8, 4.6, 5.9], "range": [2.1, 1.7, 1.4], "range_without_RPBE": [0.9, 0.7, 0.5]}}}, "in_rev-vdW-DF2": {"apart": {"WOCl2*": "W to 4 W; Cl to 1 W; O to 2 W", "WOCl*": "W to 4 W; Cl to 1 W; O to 1 W", "Cl*": "Cl to 3 W"}, "along_the_path": {"before": {"eV_against_the_top_on_the_structures_mesh": -0.01, "parting_W1–Cl3_Å": 2.66, "bonded": "W to 4 W; Cl to 3 W; O to 1 W"}, "top": {"eV_against_the_top_on_the_structures_mesh": 0.0, "parting_W1–Cl3_Å": 2.79, "bonded": "W to 4 W; Cl to 3 W; O to 1 W"}, "after": {"eV_against_the_top_on_the_structures_mesh": -0.74, "parting_W1–Cl3_Å": 3.76, "bonded": "W to 4 W; Cl to 3 W; O to 1 W"}}, "at_the_top": {"bonds_to_the_slab_Å": {"W1–W(s)": [2.59, 2.67, 2.84, 3.16], "Cl3–W(s)": [2.58, 2.62, 2.91], "O4–W(s)": [2.04]}, "own_bonds_Å": {"W1–Cl2": 2.31, "W1–Cl3": 2.79, "W1–O4": 1.81}, "bader_charge_e": -1.06, "bader_charges_e": {"W1": 1.05, "Cl2": -0.54, "Cl3": -0.58, "O4": -0.98}, "work_function_eV": {"clean": 5.02, "with_it": 5.28}, "d_band_centre_of_the_bonded_atoms_when_clean_eV": 0.0, "largest_move_of_a_slab_atom_Å": 0.19, "wavenumbers_cm-1": "80i 51 72 88 99 138 152 198 223 353 423 723", "structure_Å": "W1 0.00 0.00 2.09; Cl2 -0.48 1.25 3.97; Cl3 -2.79 -0.10 2.07; O4 1.49 -1.02 2.19; W(s) -1.10 -1.30 0.03; W(s) -2.00 1.37 0.06; W(s) 1.70 -1.25 0.18; W(s) 0.74 1.39 0.03; W(s) -3.87 -1.23 0.03"}}, "run_times": ["a search for a fragment's poses with the learned potential PET-MAD (68 atoms): 290 s on 16 vCPUs (AMD EPYC).", "a search for a step's saddles with the learned potential PET-MAD (68 atoms): 566 s on 16 vCPUs (AMD EPYC).", "rev-vdW-DF2 search for a saddle and its ends in our DFT code, with the learned potential PET-MAD choosing the steps (68 atoms): 7,741 s on 16 vCPUs (Intel Xeon).", "rev-vdW-DF2 relaxation of a slab in our DFT code (64 atoms): 78 s on 16 vCPUs (Intel Xeon).", "rev-vdW-DF2 single point on a slab in our DFT code, with a search for lower electronic states, 3 runs (64 to 68 atoms): 122 to 322 s each on 16 vCPUs (AMD EPYC, Intel Xeon).", "r²SCAN+rVV10 single point on a slab in our DFT code, with a search for lower electronic states, 2 runs (64 to 68 atoms): 151 to 488 s each on 16 vCPUs (AMD EPYC, Intel Xeon).", "optB88-vdW single point on a slab in our DFT code, with a search for lower electronic states, 2 runs (64 to 68 atoms): 45 to 84 s each on 16 vCPUs (AMD EPYC, Intel Xeon).", "RPBE single point on a slab in our DFT code, with a search for lower electronic states, 2 runs (64 to 68 atoms): 29 to 140 s each on 16 vCPUs (AMD EPYC, Intel Xeon).", "searches for saddles and their ends with a learned potential, and not DFT (68 atoms): 12 s on one shared H100.", "rev-vdW-DF2 force constants of an adsorbate by finite differences in our DFT code (68 atoms): 756 s on 16 vCPUs (AMD EPYC)."]}